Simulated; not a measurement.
{"formula": "Ba3TiMoO8", "space_group": "R3m", "property": "relaxed structure and formation energy", "method": {"name": "r²SCAN", "program": "dft", "known_error": "On oxides and halides in our tests, it missed measured formation enthalpies by 0.07 eV per atom and volumes by 1% on average. Its competing phases and elements may have used any of our builds. Put on one zero, their energies agreed within 0.13 meV per atom in nine of ten, but about one magnetic run in fifty ended in another state."}, "notes": ["A learned potential took the relaxation's first steps, and DFT finished it. No distortion of lower symmetry was looked for, except any that an order of spins or orbitals brings, so the crystal may be unstable against one.", "The hull is built from a list of measured and predicted phases of these elements, in the same method. Most of those were relaxed by a learned potential and then loosely by DFT, which in a few left the potential's cell as it was.", "In our tests the cohesive energies of 22 transition metals missed by 0.4 eV per atom on average, and a compound carries its elements' errors in proportion.", "A label such as Ba1 counts that element's sites, in the structure's order.", "The formation energy is relative to bcc Ba, ω-Ti (lower in r²SCAN than its usual form), bcc Mo and O₂ molecules.", "Our list of phases has no other structure of this formula, so none was compared.", "In a wide-gap oxide of Ti, V, Nb, Ta, Mo or W, the gap in r²SCAN is typically 0 to 15% below the measured edge of absorption, by our tests."], "structure": {"cell": {"a": 5.944, "c": 21.41}, "sites": [["Ba", "3a", 0, 0, 0], ["Ba", "3a", 0, 0, 0.1879], ["Ba", "3a", 0, 0, 0.4036], ["Ti", "3a", 0, 0, 0.7929], ["Mo", "3a", 0, 0, 0.6058], ["O", "3a", 0, 0, 0.5238], ["O", "3a", 0, 0, 0.8774], ["O", "9b", 0.1649, 0.8351, 0.7623], ["O", "9b", 0.1705, 0.8295, 0.2991]], "relaxed_in": "r²SCAN", "before_relaxation": {"source": "a calculated one from the Alexandria database", "space_group": "R3m", "cell": {"a": 6.048, "c": 21.623}, "sites": [["Ba", "3a", 0, 0, 0], ["Ba", "3a", 0, 0, 0.1871], ["Ba", "3a", 0, 0, 0.4042], ["Ti", "3a", 0, 0, 0.7928], ["Mo", "3a", 0, 0, 0.6064], ["O", "3a", 0, 0, 0.524], ["O", "3a", 0, 0, 0.877], ["O", "9b", 0.1643, 0.8357, 0.7625], ["O", "9b", 0.1702, 0.8298, 0.2995]]}}, "values": {"formation_energy_eV_per_atom": -3.028, "energy_above_hull_meV_per_atom": 21, "cohesive_energy_eV_per_atom": 6.04, "band_gap_eV": 3.14, "gap_is_direct": false, "least_direct_gap_eV": 3.18, "density_g_per_cm3": 5.2, "volume_Å3_per_atom": 16.8, "magnetic_order": "none", "dimensions_of_bonding": 3, "is_polar": true, "nearest_neighbours_Å": {"Mo–O": 1.75, "Ti–O": 1.81, "Ba–O": 2.57}, "neighbours": {"Ba1": "10 O (1 at 2.62, 3 at 2.68 and 6 at 3.06 Å)", "Ba2": "12 O (3 at 2.63, 3 at 2.96 and 6 at 3.43 to 3.47 Å) [distorted BaO₁₂ icosahedron]", "Ba3": "10 O (1 at 2.57, 3 at 2.84 and 6 at 3.02 Å)", "Ti": "4 O (1 at 1.81 and 3 at 1.82 Å) [TiO₄ tetrahedron]", "Mo": "4 O (1 at 1.75 and 3 at 1.77 Å) [MoO₄ tetrahedron]", "O1": "1 Mo at 1.75 Å and 4 Ba (1 at 2.57 and 3 at 3.43 Å)", "O2": "1 Ti at 1.81 Å and 4 Ba (1 at 2.62 and 3 at 3.47 Å)", "O3": "1 Ti at 1.82 Å and 4 Ba (1 at 2.63, 1 at 2.68 and 2 at 3.02 Å)", "O4": "1 Mo at 1.77 Å and 4 Ba (1 at 2.84, 1 at 2.96 and 2 at 3.06 Å)"}, "shortest_distances_of_other_pairs_Å": {"Ba–Ti": 3.64, "Ba–Mo": 3.67, "Ba–Ba": 3.75}, "lowest_mixture_of_other_formulas": [{"formula": "Ba2MoO5", "space_group": "Pna2_1", "share_of_atoms": 0.615, "formation_energy_eV_per_atom": -2.823, "structure_is_by_analogy": true}, {"formula": "BaTiO3", "space_group": "R3m", "share_of_atoms": 0.385, "formation_energy_eV_per_atom": -3.408, "structure_is_from": "the Materials Project"}], "energy_above_that_mixture_meV_per_atom": 21}, "notes_on_the_results": {"notes": ["Through its 10 O, Ba1 shares faces with 7 Ba, edges with 3 Mo, and corners with 6 Ba and 4 Ti. Through its 12 O, Ba2 shares faces with 8 Ba, and edges with 6 Ba, 3 Ti and 3 Mo. Through its 10 O, Ba3 shares faces with 7 Ba, edges with 3 Ti, and corners with 6 Ba and 4 Mo. Through its 4 O, Ti shares edges with 6 Ba, and corners with 4 Ba. Through its 4 O, Mo shares edges with 6 Ba, and corners with 4 Ba.", "No moments survive from a start with parallel spins.", "The band gap is indirect, from a point near k = (0.14, 0.14, 1.5) to the zone-boundary point k = (0.5, 0, 0.5). The least direct gap lies at a point near k = (0.29, 0, 1.01). Here k is in the reciprocal axes of the conventional cell."]}, "run_times": {"relaxation_and_ground_state": ["The learned potential PET-MAD, first guess at the structure, which DFT may not use (13 atoms): 17 s on 4 vCPUs (AMD EPYC).", "r²SCAN single point, 2 runs (13 atoms): 19 s (50 k-points, spin-polarised) and 25 s (196 k-points) on 4 vCPUs (AMD EPYC).", "r²SCAN relaxation (13 atoms, 50 k-points, 5 steps): 22 s on 4 vCPUs (AMD EPYC).", "r²SCAN single point with band energies, 3 runs (13 atoms, 50 k-points): from 18 s (bands at 15 k-points) to 28 s (bands at 50 k-points) on 4 vCPUs (AMD EPYC), summing to 72 s.", "Together these used 10 vCPU-minutes."]}}